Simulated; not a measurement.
{"formula": "Rb(NH3)2Te", "space_group": "C2/c", "property": "band gap", "method": {"name": "HSE06, without phonons or spin–orbit coupling, but for the values that name the coupling", "program": "dft", "known_error": "In our tests HSE06 closed several narrow gaps, of up to 0.3 eV, and an optical one of 0.75 eV. A zero can also be false where the real crystal has a lower symmetry."}, "notes": ["The calculation keeps the crystal's symmetry, so it could miss a gap that needs orbitals or charges to order, or atoms to pair."], "caution": "The crystal's structure or ground state is in some doubt; see the notes after the results.", "structure": {"cell": {"a": 7.356, "b": 14.03, "c": 6.132, "beta": 120.15}, "sites": [["Rb", "4e", 0, 0.0777, 0.25], ["N", "8f", 0.1772, 0.2078, 0.6859], ["H", "8f", 0.1367, 0.2759, 0.703], ["H", "8f", 0.1775, 0.2891, 0.2951], ["H", "8f", 0.2013, 0.1726, 0.8436], ["Te", "4e", 0, 0.5259, 0.25]], "relaxed_in": "r²SCAN+rVV10", "starting_structure": "a calculated one from the Alexandria database"}, "values": {"band_gap_eV": 0.0, "band_gap_with_spin_orbit_eV": 0.0}, "ground_state": {"method": "r²SCAN+rVV10", "program": "dft", "energy_above_hull_meV_per_atom": 20, "band_gap_eV": 0.0, "band_gap_with_spin_orbit_eV": 0.0, "magnetic_order": "none"}, "notes_on_the_results": {"notes": ["The valence and conduction bands overlap, by at least 0.05 eV.", "When HSE06 is made self-consistent with spin–orbit coupling, any gap is still under 0.05 eV.", "The remaining notes are on the crystal's structure and ground state.", "The ground state's bands, in r²SCAN+rVV10, touch or overlap only slightly, and that functional can close a real gap."]}, "run_times": {"this_property": ["HSE06 single point with band energies (20 atoms, 63 k-points, bands at 9 k-points): 1.8 min on 16 vCPUs (Intel Xeon).", "HSE06+SOC single point with band energies (20 atoms, 63 k-points, bands at 2 k-points): 3.9 min on 16 vCPUs (Intel Xeon).", "Together these used 91 vCPU-minutes."]}}